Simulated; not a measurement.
{"material": "amorphous In₅₇Ga₃₃Si₁₀ oxide", "nominal_atomic_percent": {"Ga": 12.94, "In": 22.35, "O": 60.78, "Si": 3.92}, "how_its_cells_were_made": "The learned potential PET-MAD-S 1.6 cooled 6 melts of about 101 atoms (starting temperature 3300 to 3500 K) at 73 to 77 K/ps, with its pressure corrected to DFT's, to 45% of their starting temperature, and then to 300 K in a few ps. VASP, in r²SCAN+rVV10 without spin, then relaxed each glass's atoms and volume at 0 K. Springs kept the hot anions from pairing. So fast a quench leaves more disorder than a real glass has, and the composition may really crystallise or unmix.", "cell": "Number 3 of 6. One cell's values scatter about the glass's.", "atoms_in_the_cell": {"Ga": 13, "In": 21, "O": 59, "Si": 4}, "structure": {"method": "A learned potential's quench, last relaxed in r²SCAN+rVV10 by our DFT code.", "cubic_cell_side_angstrom": 10.767, "positions_angstrom": {"Ga": [[3.22, 10.13, 0.35], [6.29, 8.57, 8.89], [3.63, 6.56, 8.12], [10.59, 9.79, 7.48], [2.64, 3.82, 9.42], [8.31, 10.4, 9.14], [5.57, 9.59, 3.29], [8.94, 9.26, 5.04], [4.98, 0.98, 8.77], [6.99, 0.62, 1.06], [8.34, 3.29, 2.24], [9.01, 1.55, 6.37], [3.41, 7.61, 3.57]], "In": [[5.87, 4.28, 7.45], [0.1, 3.82, 7.53], [2.13, 1.55, 6.55], [6.05, 7.52, 5.74], [5.94, 10.76, 6.15], [7.83, 2.85, 9.47], [0.52, 6.55, 10.36], [0.78, 6.8, 5.97], [3.6, 4.58, 5.36], [8.62, 6.26, 7.95], [7.85, 5.53, 0.21], [0.32, 3.09, 0.8], [3.28, 9.43, 7.61], [8.6, 8.55, 1.33], [3.3, 4.67, 1.91], [2.97, 0.57, 3.57], [6.23, 2.37, 4.15], [9.87, 0.5, 3.04], [0.82, 8.57, 2.62], [0.55, 3.63, 4.22], [6.07, 6.05, 2.71]], "O": [[10.35, 9.83, 9.39], [7.2, 4.89, 9.09], [4.1, 0.83, 7.06], [9.48, 0.27, 5.03], [2.26, 7.54, 7.36], [3.43, 3.19, 0.2], [1.07, 10.59, 3.19], [6.8, 9.81, 1.93], [6.33, 10.43, 8.35], [1.63, 4.81, 5.71], [5.18, 0.52, 4.09], [4.02, 5.63, 3.62], [9.03, 3.65, 0.43], [4.6, 7.99, 8.74], [4.29, 8.67, 0.54], [10.65, 5.84, 7.66], [4.58, 6.0, 0.88], [1.03, 4.47, 10.12], [10.04, 8.38, 6.34], [4.66, 9.08, 6.1], [9.29, 6.54, 9.88], [8.04, 0.99, 10.35], [9.5, 8.95, 3.31], [5.31, 7.76, 3.68], [9.2, 2.65, 7.98], [7.89, 4.85, 6.52], [2.46, 2.3, 4.63], [10.1, 2.59, 2.7], [0.61, 1.32, 10.61], [1.84, 2.82, 8.12], [6.9, 4.39, 1.73], [10.48, 7.45, 1.27], [5.2, 3.42, 5.63], [7.35, 6.26, 4.45], [5.5, 1.42, 0.29], [7.27, 7.06, 1.38], [4.6, 2.91, 2.48], [7.2, 7.67, 7.53], [2.57, 6.86, 10.05], [5.91, 2.54, 8.63], [1.72, 7.66, 4.34], [9.92, 5.31, 4.77], [3.57, 10.74, 9.42], [2.55, 7.18, 1.88], [1.41, 4.11, 2.32], [10.72, 2.45, 5.91], [3.29, 0.87, 1.47], [1.46, 9.6, 0.46], [3.64, 9.45, 3.08], [8.97, 10.71, 7.46], [7.67, 8.94, 10.06], [3.88, 4.78, 8.53], [7.96, 3.71, 4.09], [1.46, 10.41, 7.06], [9.75, 10.38, 1.08], [7.21, 1.62, 5.91], [7.58, 1.61, 2.51], [7.11, 9.29, 5.01], [4.78, 6.01, 6.55]], "Si": [[0.21, 10.55, 10.75], [4.28, 2.11, 1.1], [8.32, 5.05, 4.95], [3.55, 7.25, 0.56]]}}, "density": {"method": "The volume that VASP's r²SCAN+rVV10 gave after the learned potential's quench.", "known_error": "It was 4% from the measured density (root mean square) in 45 oxide glasses and dense films.", "g_per_cm3": 5.82}, "thermal_conductivity": {"method": "Calculated by the harmonic theory of Allen and Feldman, in r²SCAN+rVV10 without spin, by our plane-wave PAW DFT code. That relaxed the cell's atoms again at its volume, to 0.003 eV/Å, and found its force constants by perturbation theory, at 500 eV and Γ. They were interpolated to 4×4×4 wavevectors, with the long-ranged forces of the Born charges. A mode's diffusivity sums its couplings to the others by the heat flux, and we gave that sum's delta function a Gaussian's standard deviation of 1.1 meV, which is four spacings of the lower half of the modes. The modes have Bose–Einstein statistics, and the structure is frozen at every temperature. Anharmonicity, the long free paths of sound waves, any electrons' heat and a film's interfaces are left out.", "known_error": "It usually reads low, and it failed its check on films. For about 55 bulk oxide glasses at room temperature, it gave a median 0.8 of the measured value, and 0.65 to 1.1 for eight in ten. About a quarter of those were measured as diffusivities, which we multiplied by our own heat capacities. For 19 oxide and nitride films the median was 0.8 too, but that range was 0.5 to 1.6, and it predicted the changes between one laboratory's films no better than assuming none. In–Zn and In–Ga–Zn oxides read 0.45 to 0.75, and no oxide of Hf or Zr could be checked. Other temperatures are nearly unchecked, and the cold values can be much lower still, as Si₃N₄'s was at 100 K.", "at_300_k_w_per_m_k": 0.69, "along_x_y_and_z_at_300_k_w_per_m_k": [0.688, 0.673, 0.708], "by_temperature_w_per_m_k": {"100 K": 0.398, "150 K": 0.518, "200 K": 0.598, "250 K": 0.652, "300 K": 0.69, "400 K": 0.735, "500 K": 0.761, "600 K": 0.776}}, "dielectric_response": {"method": "Perturbation theory in r²SCAN+rVV10 by our DFT code, on a shifted 2×2×2 mesh, with the ions' part from the harmonic modes at Γ. One soft mode can dominate that part in a cell.", "known_error": "These weren't themselves checked against measurements. In 356 oxide cells both constants were a median 2% above those of a method in VASP, whose static constant erred by about 25% against measured oxides. That one was 1.6 to 1.8 times too high for five of nine films with much La or Zr, and only 0.4 to 0.6 of the four highest measured constants, those of Nb₂O₅, SrTa₂O₆, LaLuO₃ and a bismuth borate.", "electronic_dielectric_constant": 3.86, "static_dielectric_constant": 13.0, "mean_born_charges_e": {"Ga": 2.95, "In": 3.22, "O": -2.02, "Si": 3.22}}, "run_times": ["r²SCAN+rVV10 relaxation, perturbation theory with a field and Allen–Feldman sums in our DFT code (97 atoms): 605 s on 16 vCPUs (AMD EPYC)."]}